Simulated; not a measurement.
{"formula": "KSrCoH6", "space_group": "F-43m", "property": "electric field gradients and quadrupole couplings", "method": {"name": "r²SCAN", "program": "dft", "known_error": "In our tests on 74 crystals, 83 quadrupole couplings of various elements lay typically 10% from the measured ones, and within 25% four times in five, though small ones can be far off."}, "notes": ["The gradients are for atoms at rest. Vzz is the tensor's principal value of largest size. A coupling is the size of eQVzz/h, for the isotope's tabulated quadrupole moment Q (Stone, IAEA, INDC(NDS)-0833, 2021).", "Our tests had no ²H.", "The remaining notes are on the crystal's structure and ground state.", "The gap in r²SCAN is typically 20 to 30% too narrow, by our tests."], "values": {"sites": {"K": {"Vzz_1e21_V_per_m2": 0.0}, "Sr": {"Vzz_1e21_V_per_m2": 0.0}, "Co": {"Vzz_1e21_V_per_m2": 0.0}, "H": {"Vzz_1e21_V_per_m2": 0.97, "asymmetry": 0.1, "Vzz_axis": "along ⟨100⟩ (towards a neighbouring Co)", "isotope": "2H", "quadrupole_coupling_size_MHz": 0.067, "highest_NQR_line_MHz": 0.052}}}, "structure": {"cell": {"a": 7.536}, "sites": [["K", "4a", 0, 0, 0], ["Sr", "4b", 0.5, 0.5, 0.5], ["Co", "4c", 0.25, 0.25, 0.25], ["H", "24g", 0.0448, 0.25, 0.25]], "relaxed_in": "r²SCAN", "starting_structure": "a calculated one, made by putting other elements into a structure from the Materials Project or the Crystallography Open Database and relaxing it with the learned potential PET-OMat"}, "ground_state": {"method": "r²SCAN", "program": "dft", "energy_above_hull_meV_per_atom": 0, "magnetic_order": "none"}, "notes_on_the_results": {"notes": ["Among the atoms of H, Vzz lies along 3 different directions."]}, "run_times": {"this_property": ["r²SCAN single point with electric field gradients (9 atoms, 7×7×7 k-mesh): 9 s on 4 vCPUs (Intel Xeon)."]}}